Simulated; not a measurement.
{"formula": "C19H17ClO", "space_group": "P2_1", "property": "spin–orbit splittings at the band edges", "method": {"name": "r²SCAN with spin–orbit coupling", "program": "dft", "known_error": "In our tests on 11 semiconductors with no atom heavier than tellurium, r²SCAN's split-off energies were typically 5% under the measured ones (in Carrier and Wei, arXiv:cond-mat/0403409), while its gaps are usually too narrow, and its spin splittings have had only one test against measurement (Sakano et al., arXiv:1205.3005)."}, "notes": ["The bands, and so the gap, were made self-consistent with spin–orbit coupling, with no atom moved.", "The remaining notes are on the crystal's structure and ground state.", "In a crystal of molecules, the gap in r²SCAN+rVV10 was typically 35 to 45% narrower than by G₀W₀ in our tests."], "structure": {"cell": {"a": 5.714, "b": 7.878, "c": 16.52, "beta": 96.95}, "sites": [["C", "2a", 0.0171, 0, 0.1653], ["C", "2a", 0.0751, 0.7116, 0.3542], ["C", "2a", 0.0587, 0.2098, 0.4887], ["C", "2a", 0.1002, 0.297, 0.9397], ["C", "2a", 0.1177, 0.7177, 0.0738], ["C", "2a", 0.1528, 0.4376, 0.8941], ["C", "2a", 0.1421, 0.2046, 0.413], ["C", "2a", 0.182, 0.3028, 0.5519], ["C", "2a", 0.183, 0.9184, 0.8269], ["C", "2a", 0.2397, 0.9241, 0.1796], ["C", "2a", 0.286, 0.7816, 0.1336], ["C", "2a", 0.3449, 0.2929, 0.3983], ["C", "2a", 0.3803, 0.3963, 0.5374], ["C", "2a", 0.3908, 0.9149, 0.7985], ["C", "2a", 0.4242, 0.9881, 0.2411], ["C", "2a", 0.4248, 0.1346, 0.2787], ["C", "2a", 0.4418, 0.2779, 0.3195], ["C", "2a", 0.427, 0.9287, 0.7108], ["C", "2a", 0.4593, 0.3921, 0.4615], ["H", "2a", -0.0238, 0.1093, 0.2009], ["H", "2a", 0.0538, 0.5785, 0.3705], ["H", "2a", 0.1003, 0.6415, 0.5026], ["H", "2a", 0.0192, 0.9313, 0.7865], ["H", "2a", 0.0466, 0.1301, 0.3645], ["H", "2a", 0.0813, 0.7229, 0.2888], ["H", "2a", 0.155, 0.608, 0.038], ["H", "2a", 0.1695, 0.9074, 0.8917], ["H", "2a", 0.2385, 0.7599, 0.3875], ["H", "2a", 0.3249, 0.4967, 0.9049], ["H", "2a", 0.2568, 0.9413, 0.6729], ["H", "2a", 0.3844, 0.9643, 0.5475], ["H", "2a", 0.4573, 0.7207, 0.1443], ["H", "2a", 0.4236, 0.4053, 0.7438], ["H", "2a", 0.4703, 0.4717, 0.5865], ["H", "2a", 0.473, 0.5444, 0.2993], ["H", "2a", 0.4497, 0.3996, 0.1589], ["O", "2a", 0.122, 0.3105, 0.6289], ["Cl", "2a", 0.3122, 0.2185, 0.0147]], "relaxed_in": "r²SCAN+rVV10", "starting_structure": "a measured one from the Crystallography Open Database"}, "values": {"r²SCAN_gap_without_the_coupling_eV": 3.36, "r²SCAN_gap_with_the_coupling_eV": 3.36, "valence_top_at": "Γ", "conduction_bottom_at": "Γ", "valence_spin_splitting_meV": 0, "valence_spin_splitting_coefficient_α_eV_Å": "under 0.05", "conduction_spin_splitting_meV": 0, "conduction_spin_splitting_coefficient_α_eV_Å": "under 0.05"}, "ground_state": {"method": "r²SCAN+rVV10", "program": "dft", "energy_above_hull_meV_per_atom": 232, "magnetic_order": "none"}, "notes_on_the_results": {"notes": ["Without the coupling, neither edge is a threefold level that lies clear of the other bands, so no split-off energy is given.", "Spins at the valence edge: the band's two branches lie within 1 meV of each other. Near Γ they have no splitting that is linear in k, or one with a coefficient under 0.05 eV Å.", "Spins at the conduction edge: the band's two branches lie within 1 meV of each other. Near Γ they have no splitting that is linear in k, or one with a coefficient under 0.05 eV Å.", "The remaining notes are on the crystal's structure and ground state.", "Its volume ends 8% smaller than in the measured structure from which it began. The calculation leaves out thermal and zero-point expansion."]}, "run_times": {"this_property": ["r²SCAN single point, 2 runs (76 atoms): 12 s (12 k-points) and 57 s (56 k-points) on 16 vCPUs (Intel Xeon).", "r²SCAN single point with band energies, 2 runs (76 atoms, 12 k-points): 27 s (bands at 22 k-points) and 54 s (bands at 56 k-points) on 16 vCPUs.", "r²SCAN+SOC single point with band energies (76 atoms, 12 k-points, with a search for the band edges over many further k-points): 2.3 min on 16 vCPUs (AMD EPYC).", "Together these used 77 vCPU-minutes."]}}